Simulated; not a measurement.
{"formula": "Ba3SiS5", "space_group": "Pnma", "property": "orbital make-up of the electronic states", "method": {"name": "r²SCAN+rVV10, with Löwdin's projections of the states", "program": "our DFT code", "known_error": "In our tests on 61 crystals, our DFT code and VASP agreed within 0.05 eV on a centre and 1 point on a share nine times in ten, but another choice of orbitals often changes a share by 10 to 60% of itself, and typically moves a centre by 0.1 eV, or by 0.3 for an early metal's d and 0.7 for a metal's p."}, "notes": ["Our DFT code projects the states on free atoms' orbitals, made orthogonal by Löwdin's method, and our own script averages over energy, so counts and shares are approximate.", "A shell's centre is the mean energy of the middle 80% of its filled states, over all its element's atoms, and its marks are the means around their 10% and 90% points. Its count includes its share of the bonds, so a formally empty shell has one too.", "Energies are from the valence-band top, and states are counted down to −17 eV. A shell may have gaps between its marks, so its centre is a mean and needn't be a level. Weight in a distant band can pull a mark far out, and the centre too.", "The shares of the highest filled and the lowest empty state are means over any states that are degenerate with them. Those within 0.3 eV can differ, since a flatter band nearby can outweigh that state.", "The rest of the states lies in shells that aren't named, such as most elements' outer s, or in no orbital, as between the atoms. Most metals' empty p shells aren't projected on, so their neighbours' counts and shares take in part of that weight.", "The empty d shell of Ba is projected on for the shares, and not for the counts.", "The d shell of Ba is wide enough to take in part of the neighbours' states, so its weight in the filled states can be too high.", "These states are calculated without spin–orbit coupling, which would split Ba 5p.", "The remaining notes are on the crystal's structure and ground state.", "The gap in r²SCAN+rVV10 is typically 20 to 30% too narrow, by our tests."], "values": {"filled_shells": {"Ba 5p": {"electrons_per_atom": 6.0, "centre_eV": -12.09, "lower_mark_eV": -12.9, "upper_mark_eV": -11.3}, "Si 3p": {"electrons_per_atom": 2.3, "centre_eV": null, "lower_mark_eV": null, "upper_mark_eV": -3.8}, "S 3p": {"electrons_per_atom": 5.1, "centre_eV": -1.93, "lower_mark_eV": -4.7, "upper_mark_eV": -0.4}}, "shares_within_0.3_eV_of_the_valence_band_top_percent": {"S 3p": 88, "Ba 5d": 8, "the rest": 4}, "shares_within_0.3_eV_of_the_conduction_band_bottom_percent": {"Ba 5d": 63, "S 3p": 9, "Si 3p": 6, "the rest": 23}, "shares_of_the_highest_filled_state_percent": {"S 3p": 94, "Ba 5d": 2, "the rest": 4}, "shares_of_the_lowest_empty_state_percent": {"Ba 5d": 80, "S 3p": 3, "the rest": 16}}, "structure": {"cell": {"a": 11.941, "b": 9.478, "c": 8.545}, "sites": [["Ba", "4c", 0.0225, 0.25, 0.1128], ["Ba", "8d", 0.1815, 0.0193, 0.5763], ["Si", "4c", 0.4024, 0.25, 0.8062], ["S", "4c", 0.2266, 0.25, 0.8497], ["S", "4c", 0.2664, 0.25, 0.3178], ["S", "4c", 0.4946, 0.25, 0.0161], ["S", "8d", 0.0554, 0.5644, 0.1851]], "relaxed_in": "r²SCAN+rVV10", "starting_structure": "a measured one from the Crystallography Open Database"}, "ground_state": {"method": "r²SCAN+rVV10", "program": "our DFT code", "energy_above_hull_meV_per_atom": 0, "magnetic_order": "none"}, "notes_on_the_results": {"notes": ["Part of Si 3p lies far down, among the s bands, which pull its lower mark down to −13.1 eV, and can pull its centre too, which comes out at −7.23 eV, so neither is given as a value.", "The highest energy at which Ba 5p holds most of the states is −11.17 eV, and the next band begins 0.85 eV above that."]}, "run_times": {"this_property": ["Our DFT code, r²SCAN+rVV10 single point with density of states, 2 runs (36 atoms, 3×3×3 k-mesh, 210-point k-mesh for the density of states): 91 to 93 s each on 16 vCPUs (AMD EPYC).", "Of these, the runs added for the analysis of the shells (methods run: r²SCAN+rVV10) used 25 vCPU-minutes.", "Of these, the runs added for the analysis of the band edges (methods run: r²SCAN+rVV10) used 24 vCPU-minutes.", "A calculation may also rest on runs that weren't added for it."]}}